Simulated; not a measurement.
{"material": "CuPd(110) on B₂O₃(01−11) (trigonal boria structure)", "family": "metal films on oxides and halides", "design": {"metal": "CuPd(110)", "substrate": "B2O3(01-11)"}, "interface": "CuPd(110) on B₂O₃(01−11) (trigonal boria structure)", "metal_structure": "caesium chloride", "model": "A clean film on a clean face, at 0 K. It is strained to a common cell with at least six of its atoms to a layer, and never to a smaller one or a multiple of that, even where the two lattices match, so it usually meets the face at many different sites. The work of adhesion is the work to part them, or twice the metal's surface energy if that is less. The contact angle follows from it by the Young–Dupré equation.", "method": "r²SCAN+rVV10 with PAW at 450 eV, in the DFT code. The learned potential PET-MAD searched for the face's reconstruction and the film's placing, and DFT relaxed the lowest that it found, with the ceramic's lower half held and the film's outer layers rigid. There is no dipole correction. Each material's crystal and surface energy, and an insulator's band edges, were calculated once beforehand, and aren't among this design's timed runs.", "check_against_measurements": {"summary": "The work of adhesion was compared with published wetting, mostly read at second hand (Harding 1970, Ogino 1973, Li 1992, Gladkikh 2015, and others). Nearly all is of liquid drops, whose works were divided by 0.78, the median ratio of the liquids' measured tensions to the calculated surface energies. On 46 pairs, changes were 0.73 J/m² off, against 0.84 for predicting none, but changes of substrate alone were no better than predicting none, and Fe, Co and Ni on silica came out about 1 J/m² too low. So the least change is supported only for a change of metal. A single contact angle, fitted to all pairs, does better, at 0.60. Pairs that reacted in the laboratory were left out, though some are allowed here, such as Ti on MgO. The angle was not scored, and the height and the barrier are unchecked. Three pairs that were found later, on Y₂O₃ and BaTiO₃, were missed by 0.4 to 0.6 J/m², and leave those figures nearly as they are. Only 16 of the listed crystals were compared, so the rest are unchecked, as are films of Sb, Bi and compounds.", "properties": {"work of adhesion": {"bar": "missed, with an error in a change of 0.73 J/m² where at most 0.45 was allowed, and 73% of signs right where 80% were needed", "least_change_taken_as_resolved": "0.8 J/m²"}}, "failed": {"a work of adhesion's change between two substrates": "an error in a change of 0.68 J/m², against a bar of 0.45 and 0.60 for predicting no change"}}, "warnings": ["The film is perfectly ordered, and none of its elements is let gather at a face. Its contact angle is only formal."], "work_of_adhesion_J_per_m2": 0.5, "work_to_part_J_per_m2": 0.5, "work_to_part_before_sides_relax_J_per_m2": 0.8, "work_to_part_by_PET_MAD_J_per_m2": 0.26, "given_back_as_sides_relax_J_per_m2": {"film": 0.03, "ceramic": 0.27}, "contact_angle_degrees": 138, "metal_surface_energy_J_per_m2": 1.95, "ceramic_surface_energy_mean_of_both_faces_J_per_m2": 0.57, "first_layer_above_highest_ceramic_atom_angstrom": 2.06, "first_layer_to_nearest_ceramic_atom": {"Cu–O": {"least_angstrom": 2.07, "mean_angstrom": 2.82, "film_atoms": 6, "film_atoms_near_the_least": 2, "near_means_within_angstrom": 0.35}, "Cu–B": {"least_angstrom": 2.79, "mean_angstrom": 3.15, "film_atoms": 6, "film_atoms_near_the_least": 3, "near_means_within_angstrom": 0.35}, "Pd–O": {"least_angstrom": 2.34, "mean_angstrom": 2.85, "film_atoms": 6, "film_atoms_near_the_least": 1, "near_means_within_angstrom": 0.35}, "Pd–B": {"least_angstrom": 2.27, "mean_angstrom": 3.12, "film_atoms": 6, "film_atoms_near_the_least": 1, "near_means_within_angstrom": 0.35}}, "in_the_top_angstrom_of_a_cell_of_the_bare_face": "4 O and 3 B", "area_angstrom2": 78.1, "film_principal_strains": [0.0308, 0.0153], "angle_as_laid_between_film_shortest_in_plane_bond_and_face_shortest_repeat_degrees": 34.9, "k_mesh": [6, 2, 1], "electron_barrier_with_HSE06_edges_eV": 3.57, "ceramic_HSE06_gap_on_its_mesh_eV": 8.53, "barrier_range_over_the_middle_atoms_eV": 0.42, "barrier_definition": "The bulk's HSE06 conduction edge, lined up on the electrostatic potential at the slab's middle atoms, less the slab's r²SCAN+rVV10 Fermi level. The range is the span of those atoms' line-ups. That span is between single sites of a thin, relaxed slab, and isn't the mean's error. In 173 test designs the innermost atoms alone moved the mean by at most about 0.25 eV.", "bulk_HSE06_and_r2SCAN_edges_seconds_on_16_CPUs": 144, "crystals": ["B₂O₃ is indexed in P3121, with a = 4.324 Å, c = 8.221 Å, as DFT relaxed it. It started from the Crystallography Open Database's entry 1510796, which PET-MAD relaxed first.", "CuPd is indexed in Pm-3m, with a = 2.966 Å, as DFT relaxed it. It started from the Crystallography Open Database's entry 9008813, which PET-MAD relaxed first."], "structure_relaxed_by_PET_MAD": {"cell_angstrom": [[4.324, 0.0, 0.0], [0.0, 18.068, 0.0], [0.0, 0.0, 28.653]], "elements": ["O", "O", "B", "B", "O", "O", "O", "O", "B", "B", "O", "O", "B", "B", "O", "O", "B", "B", "O", "O", "B", "B", "O", "O", "O", "O", "B", "B", "O", "O", "O", "O", "B", "B", "O", "O", "O", "O", "B", "B", "O", "O", "B", "B", "O", "O", "B", "B", "O", "O", "B", "B", "O", "O", "O", "O", "B", "B", "O", "O", "O", "O", "B", "B", "O", "O", "O", "O", "B", "B", "O", "O", "B", "B", "O", "O", "B", "B", "O", "O", "B", "B", "O", "O", "O", "O", "B", "B", "O", "O", "Pd", "Pd", "Pd", "Pd", "Pd", "Pd", "Cu", "Cu", "Cu", "Cu", "Cu", "Cu", "Pd", "Pd", "Pd", "Pd", "Pd", "Pd", "Cu", "Cu", "Cu", "Cu", "Cu", "Cu", "Pd", "Pd", "Pd", "Pd", "Pd", "Pd", "Cu", "Cu", "Cu", "Cu", "Cu", "Cu", "Pd", "Pd", "Pd", "Pd", "Pd", "Pd", "Cu", "Cu", "Cu", "Cu", "Cu", "Cu"], "positions_angstrom": [[1.772, 1.654, 5.5], [3.934, 10.688, 5.5], [2.353, 0.506, 5.929], [0.191, 9.541, 5.929], [3.866, 8.329, 5.776], [1.704, 17.363, 5.776], [0.318, 3.383, 6.043], [2.48, 12.417, 6.043], [1.212, 2.461, 6.46], [3.374, 11.495, 6.46], [2.79, 4.724, 6.381], [0.628, 13.758, 6.381], [4.155, 4.572, 6.436], [1.993, 13.606, 6.436], [3.462, 0.568, 6.755], [1.3, 9.602, 6.755], [2.002, 5.764, 6.763], [4.164, 14.798, 6.763], [0.629, 5.652, 6.752], [2.791, 14.687, 6.752], [3.601, 7.736, 6.985], [1.44, 16.77, 6.985], [2.503, 6.954, 7.182], [0.341, 15.988, 7.182], [1.518, 2.213, 7.79], [3.68, 11.248, 7.79], [3.154, 0.044, 7.98], [0.992, 9.078, 7.98], [4.272, 8.184, 8.108], [2.111, 17.218, 8.108], [4.181, 3.432, 8.932], [2.019, 12.466, 8.932], [0.929, 2.578, 8.971], [3.091, 11.612, 8.971], [3.858, 0.453, 9.068], [1.696, 9.487, 9.068], [2.488, 4.891, 9.532], [0.326, 13.925, 9.532], [3.524, 4.095, 9.93], [1.362, 13.129, 9.93], [0.635, 6.233, 9.938], [2.797, 15.267, 9.938], [1.998, 6.078, 9.995], [4.16, 15.112, 9.995], [1.509, 2.162, 10.154], [3.671, 11.196, 10.154], [4.161, 7.302, 10.242], [1.999, 16.33, 10.268], [2.798, 7.147, 10.317], [0.637, 16.161, 10.366], [3.554, 0.198, 10.385], [1.396, 9.232, 10.383], [0.341, 8.46, 10.784], [2.505, 17.49, 10.794], [3.864, 3.885, 11.245], [1.667, 12.889, 11.261], [0.948, 1.721, 11.319], [3.117, 10.754, 11.324], [4.217, 0.858, 11.389], [2.06, 9.887, 11.388], [2.109, 5.202, 12.173], [4.285, 14.124, 12.381], [3.16, 4.318, 12.307], [1.014, 13.227, 12.405], [1.545, 2.114, 12.502], [3.732, 11.115, 12.508], [0.321, 6.436, 13.076], [2.585, 15.346, 13.457], [1.435, 5.684, 13.267], [3.677, 14.54, 13.534], [2.768, 7.729, 13.508], [0.731, 16.712, 13.681], [4.142, 7.618, 13.51], [2.104, 16.583, 13.711], [3.481, 3.827, 13.554], [1.43, 12.703, 13.612], [1.97, 8.799, 13.84], [4.254, 17.793, 13.938], [0.605, 8.655, 13.906], [2.891, 17.672, 13.951], [1.238, 1.892, 13.809], [3.415, 10.862, 13.809], [0.416, 0.943, 14.31], [2.456, 9.995, 14.241], [1.716, 5.129, 14.501], [4.044, 13.957, 14.737], [2.386, 3.918, 14.38], [0.499, 12.743, 14.659], [1.763, 2.758, 14.761], [4.042, 11.556, 14.834], [5.796, 0.524, 16.952], [5.811, 3.56, 16.994], [5.826, 6.573, 16.91], [5.844, 9.56, 16.912], [5.791, 12.67, 16.797], [5.795, 15.662, 16.924], [3.648, 2.041, 16.985], [3.666, 5.087, 16.961], [3.669, 8.05, 16.942], [3.664, 11.093, 16.833], [3.619, 14.2, 16.802], [3.627, 17.118, 16.952], [3.654, 0.54, 19.008], [3.663, 3.57, 19.006], [3.667, 6.587, 19.007], [3.67, 9.634, 18.949], [3.663, 12.62, 18.919], [3.656, 15.577, 18.974], [5.82, 2.04, 19.0], [5.823, 5.081, 18.984], [5.827, 8.089, 18.965], [5.827, 11.131, 18.927], [5.822, 14.096, 18.95], [5.818, 17.106, 18.995], [5.847, 0.556, 21.055], [5.847, 3.568, 21.055], [5.847, 6.579, 21.055], [5.847, 9.59, 21.055], [5.847, 12.602, 21.055], [5.847, 15.613, 21.055], [3.685, 2.062, 21.055], [3.685, 5.073, 21.055], [3.685, 8.085, 21.055], [3.685, 11.096, 21.055], [3.685, 14.107, 21.055], [3.685, 17.119, 21.055], [3.685, 0.556, 23.153], [3.685, 3.568, 23.153], [3.685, 6.579, 23.153], [3.685, 9.59, 23.153], [3.685, 12.602, 23.153], [3.685, 15.613, 23.153], [5.847, 2.062, 23.153], [5.847, 5.073, 23.153], [5.847, 8.085, 23.153], [5.847, 11.096, 23.153], [5.847, 14.107, 23.153], [5.847, 17.119, 23.153]]}, "structure_relaxed_by_DFT": {"cell_angstrom": [[4.324, 0.0, 0.0], [0.0, 18.068, 0.0], [0.0, 0.0, 28.653]], "elements": ["O", "O", "B", "B", "O", "O", "O", "O", "B", "B", "O", "O", "B", "B", "O", "O", "B", "B", "O", "O", "B", "B", "O", "O", "O", "O", "B", "B", "O", "O", "O", "O", "B", "B", "O", "O", "O", "O", "B", "B", "O", "O", "B", "B", "O", "O", "B", "B", "O", "O", "B", "B", "O", "O", "O", "O", "B", "B", "O", "O", "O", "O", "B", "B", "O", "O", "O", "O", "B", "B", "O", "O", "B", "B", "O", "O", "B", "B", "O", "O", "B", "B", "O", "O", "O", "O", "B", "B", "O", "O", "Pd", "Pd", "Pd", "Pd", "Pd", "Pd", "Cu", "Cu", "Cu", "Cu", "Cu", "Cu", "Pd", "Pd", "Pd", "Pd", "Pd", "Pd", "Cu", "Cu", "Cu", "Cu", "Cu", "Cu", "Pd", "Pd", "Pd", "Pd", "Pd", "Pd", "Cu", "Cu", "Cu", "Cu", "Cu", "Cu", "Pd", "Pd", "Pd", "Pd", "Pd", "Pd", "Cu", "Cu", "Cu", "Cu", "Cu", "Cu"], "positions_angstrom": [[1.772, 1.654, 5.5], [3.934, 10.688, 5.5], [2.353, 0.506, 5.929], [0.191, 9.541, 5.929], [3.866, 8.329, 5.776], [1.704, 17.363, 5.776], [0.318, 3.383, 6.043], [2.48, 12.417, 6.043], [1.212, 2.461, 6.46], [3.374, 11.495, 6.46], [2.79, 4.724, 6.381], [0.628, 13.758, 6.381], [4.155, 4.572, 6.436], [1.993, 13.606, 6.436], [3.462, 0.568, 6.755], [1.3, 9.602, 6.755], [2.002, 5.764, 6.763], [4.164, 14.798, 6.763], [0.629, 5.652, 6.752], [2.791, 14.687, 6.752], [3.601, 7.736, 6.985], [1.44, 16.77, 6.985], [2.503, 6.954, 7.182], [0.341, 15.988, 7.182], [1.518, 2.213, 7.79], [3.68, 11.248, 7.79], [3.154, 0.044, 7.98], [0.992, 9.078, 7.98], [4.272, 8.184, 8.108], [2.111, 17.218, 8.108], [4.181, 3.432, 8.932], [2.019, 12.466, 8.932], [0.929, 2.578, 8.971], [3.091, 11.612, 8.971], [3.858, 0.453, 9.068], [1.696, 9.487, 9.068], [2.488, 4.891, 9.532], [0.326, 13.925, 9.532], [3.524, 4.095, 9.93], [1.362, 13.129, 9.93], [0.635, 6.233, 9.938], [2.797, 15.267, 9.938], [1.998, 6.078, 9.995], [4.16, 15.112, 9.995], [1.509, 2.162, 10.154], [3.671, 11.196, 10.154], [4.161, 7.301, 10.257], [2.0, 16.326, 10.289], [2.796, 7.154, 10.299], [0.635, 16.169, 10.354], [3.558, 0.199, 10.395], [1.389, 9.242, 10.39], [0.337, 8.465, 10.779], [2.507, 17.491, 10.793], [3.853, 3.877, 11.243], [1.662, 12.876, 11.252], [0.948, 1.738, 11.328], [3.106, 10.78, 11.332], [4.223, 0.863, 11.387], [2.049, 9.906, 11.384], [2.098, 5.218, 12.126], [4.282, 14.123, 12.354], [3.148, 4.339, 12.308], [1.008, 13.223, 12.412], [1.544, 2.149, 12.489], [3.718, 11.147, 12.5], [0.293, 6.472, 12.97], [2.581, 15.367, 13.399], [1.409, 5.729, 13.208], [3.657, 14.539, 13.511], [2.731, 7.754, 13.43], [0.73, 16.747, 13.626], [4.103, 7.645, 13.429], [2.101, 16.6, 13.676], [3.464, 3.885, 13.562], [1.423, 12.709, 13.608], [1.932, 8.824, 13.785], [4.251, 17.823, 13.906], [0.566, 8.68, 13.828], [2.888, 17.689, 13.922], [1.215, 1.942, 13.802], [3.387, 10.886, 13.807], [0.398, 0.978, 14.27], [2.421, 10.01, 14.198], [1.676, 5.208, 14.446], [4.008, 13.961, 14.704], [2.365, 3.998, 14.396], [0.504, 12.757, 14.698], [1.702, 2.838, 14.727], [4.014, 11.568, 14.817], [5.836, 0.513, 16.932], [5.869, 3.552, 16.95], [5.878, 6.575, 16.881], [5.898, 9.544, 16.894], [5.839, 12.684, 16.727], [5.845, 15.67, 16.904], [3.695, 2.027, 16.954], [3.713, 5.077, 16.922], [3.729, 8.055, 16.907], [3.732, 11.067, 16.804], [3.682, 14.239, 16.763], [3.672, 17.11, 16.921], [3.674, 0.539, 18.96], [3.681, 3.566, 18.951], [3.68, 6.579, 18.948], [3.683, 9.634, 18.906], [3.675, 12.619, 18.85], [3.669, 15.57, 18.926], [5.841, 2.043, 18.953], [5.843, 5.07, 18.929], [5.841, 8.082, 18.92], [5.838, 11.131, 18.873], [5.831, 14.09, 18.9], [5.835, 17.107, 18.954], [5.831, 0.554, 20.978], [5.831, 3.565, 20.978], [5.831, 6.576, 20.978], [5.831, 9.588, 20.978], [5.831, 12.599, 20.978], [5.831, 15.61, 20.978], [3.669, 2.059, 20.978], [3.669, 5.07, 20.978], [3.669, 8.082, 20.978], [3.669, 11.093, 20.978], [3.669, 14.105, 20.978], [3.669, 17.116, 20.978], [3.669, 0.554, 23.075], [3.669, 3.565, 23.075], [3.669, 6.576, 23.075], [3.669, 9.588, 23.075], [3.669, 12.599, 23.075], [3.669, 15.61, 23.075], [5.831, 2.059, 23.076], [5.831, 5.07, 23.076], [5.831, 8.082, 23.076], [5.831, 11.093, 23.076], [5.831, 14.105, 23.076], [5.831, 17.116, 23.076]]}, "run_times": ["search of a film's placings with PET-MAD (138 atoms): 111 s on 16 vCPUs (AMD EPYC).", "r²SCAN+rVV10 relaxation of a slab, 5 runs (48 to 138 atoms): 63 to 509 s each on 16 vCPUs (AMD EPYC, Intel Xeon).", "r²SCAN+rVV10 levels of a slab (138 atoms): 97 s on 16 vCPUs (AMD EPYC)."]}